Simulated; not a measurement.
{"formula": "YCuO3", "space_group": "Pbcm", "property": "large polarons", "method": {"name": "r²SCAN, by Fröhlich's model and Feynman's solution of it, from the band masses, the Born charges and the vibrations at Γ", "program": "dft", "known_error": "In our tests on six simple semiconductors and halides, the electrons' coupling lay within 20% of the value that follows from measurements in five (listed by Devreese, arXiv:cond-mat/0004497) and was half of it in CuCl (whose measured phonon we took from memory), and holes, edges of d or f bands and compounds of Pb, Bi or Po weren't tested."}, "notes": ["Masses are in electron masses, at the polar phonons' energy from each band edge, and α is the Fröhlich coupling. The model leaves out short-range forces, which can trap a carrier whatever its α.", "Here k is in the reciprocal vectors of the cell that is given.", "The remaining notes are on the crystal's structure and ground state.", "In our tests on oxides and fluorides of Cu or Ag that is beyond divalent, the gap in r²SCAN was typically 45 to 65% narrower than HSE06's, which may itself be too wide."], "caution": "Some of these results are doubtful; see the notes after them.", "structure": {"cell": {"a": 3.749, "b": 12.207, "c": 5.274}, "sites": [["Y", "4d", 0.2442, 0.0823, 0.25], ["Cu", "4d", 0.4153, 0.8266, 0.25], ["O", "4c", 0.3449, 0.25, 0], ["O", "8e", 0.2454, 0.5814, 0.5114]], "relaxed_in": "r²SCAN", "starting_structure": "a calculated one from the Alexandria database"}, "values": {"electron_frohlich_coupling": null, "electron_polaron_binding_meV": null, "electron_polaron_mass_m_e": null, "hole_frohlich_coupling": 1.6, "hole_polaron_binding_meV": 85, "hole_polaron_mass_m_e": 1.7, "mean_longitudinal_polar_phonon_meV": 52}, "ground_state": {"method": "r²SCAN", "program": "dft", "energy_above_hull_meV_per_atom": 8, "magnetic_order": "none"}, "notes_on_the_results": {"notes": ["ε∞ is 6.51 and ε₀ is 13.5, and 1/ε∞ − 1/ε₀, as a mean over directions, is 0.0822. The longitudinal polar modes that screen most lie between 28 and 88 meV. One mean stands for them only roughly.", "Electrons, at a point near k = (0.01, 0.05, 0.41): their bands are flat in some direction, so they have no mass, and the model doesn't apply.", "Holes, at a point near k = (0.32, 0, 0): the conductivity mass is 1.3, and α uses ⟨√m⟩² = 1.3. Summed over the polar modes, α is 1.60, and with a mean phonon of 52 meV the length √(ħ/2mω) is 7.4 Å. The polaron is bound by 85.0 meV, and its mass is 1.7. Another valley at a point near k = (0, 0.36, 0), 0.10 eV further from the gap, is left out.", "With so narrow a calculated gap, ε∞ and a light band's mass can be far off, and the polarons' values with them.", "The remaining notes are on the crystal's structure and ground state.", "Only estimates put some other structures of this formula higher, so one may still be lower. They rest partly on a stored DFT result in the DFT code's r²SCAN+rVV10, shifted by a fit to the scale of the DFT code's r²SCAN, and partly on structures that a learned potential relaxed, and DFT didn't."]}, "run_times": {"this_property": ["r²SCAN DFPT Γ-point phonons, permittivity and Born charges with their ground state (20 atoms, 72 k-points, further k-points of its own for the field's response): 61 s on 16 vCPUs (AMD EPYC).", "r²SCAN single point with band energies, 2 runs (20 atoms, 40 k-points): 15 s (bands at 98 k-points) and 23 s (bands at 393 k-points) on 16 vCPUs (AMD EPYC).", "r²SCAN single point with band energies, 4 runs (20 atoms, 40 k-points): from 11 s (bands at 1 k-point) to 17 s (bands at 16 k-points) on 4 vCPUs (AMD EPYC), summing to 61 s.", "Together these used 30 vCPU-minutes."]}}